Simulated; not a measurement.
{"formula": "Hf3Cu2Ga4", "space_group": "C2/m", "property": "Bader charges", "method": {"name": "r²SCAN, with Bader's analysis of the density", "program": "our DFT code", "known_error": "In our tests on over 100 crystals, our DFT code's and VASP's mean charges of an element differed by 0.01 e in the median, and by about 0.3 e at most, in perchlorates, where our DFT code's match a calculation with all the electrons."}, "notes": ["Sites are numbered by element in the order of the structure's list, and are given only where an element's atoms differ by 0.05 e or more.", "A Bader charge is not an oxidation state: in a salt it's usually smaller, and in an alloy it also counts how the atoms share the space.", "Our own script averages the atoms' charges, and gives any maximum of the density on a bond between two like atoms of a non-metal or metalloid to those atoms.", "Electrons between the atoms, as in an electride, count as an atom's unless the density has a maximum there.", "The values leave out spin–orbit coupling."], "structure": {"cell": {"a": 9.673, "b": 4.205, "c": 7.933, "beta": 114.88}, "sites": [["Hf", "2a", 0, 0, 0], ["Hf", "4i", 0.343, 0, 0.3265], ["Cu", "4i", 0.3667, 0, 0.6984], ["Ga", "4i", 0.072, 0, 0.397], ["Ga", "4i", 0.2855, 0, 0.9423]], "relaxed_in": "r²SCAN", "starting_structure": "a calculated one from the Alexandria database"}, "values": {"mean_charges_e": {"Hf": 1.42, "Cu": -0.69, "Ga": -0.71}, "charges_of_unlike_sites_e": {"Ga1": -0.64, "Ga2": -0.79}, "mean_basin_volumes_Å3": {"Hf": 15.0, "Cu": 15.2, "Ga": 17.8}}, "ground_state": {"method": "r²SCAN", "program": "our DFT code", "energy_above_hull_meV_per_atom": 13, "magnetic_order": "none"}, "run_times": {"this_property": ["Our DFT code, r²SCAN single point with Bader charges (9 atoms, 675 k-points): 23 s on 16 vCPUs (Intel Xeon)."]}}